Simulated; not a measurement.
{"material": "amorphous B₂O₃ on GaN", "family": "amorphous insulators on GaN and silicon carbide", "design": {"channel": "GaN", "host": "B", "guest": null, "share": 0.2, "nitrogen": 0}, "what": "one cell of amorphous B₂O₃", "formula": "B52O78", "method": "Quenched from the melt with the learned potential PET-MAD, which also gave the vibrations, and relaxed with its cell in r²SCAN (our DFT code). The gap with vibrations is from one snapshot, so its difference from the gap at rest is noisy. A gap is at Γ. It passes over one filled level for every 20 anions, and up to as many empty ones that are spread over fewer than ten atoms. The optical permittivity is from r²SCAN in VASP.", "check_against_measurements": {"summary": "Barriers for holes were compared with 18 photoemission values from three groups, mostly of simple oxides on GaN. A change of insulator within one group's values was 0.63 eV off, against 1.03 eV for predicting no change, but among the metal oxides alone it was hardly better than predicting no change. Barriers for electrons failed the same check (1.6 eV off, no better than no change), and oxynitrides, the interface's own dipole and the other properties are unchecked.", "properties": {"barrier for holes": {"bar": "missed, with an error in a change of 0.63 eV, where 0.5 was allowed and predicting no change gives 1.03", "least_change_taken_as_resolved": "0.65 eV"}}, "failed": {"barrier for electrons": "an error in a change of 1.63 eV, against a bar of 0.50 and 1.60 for predicting no change"}}, "known_limit": "Against 12 measured cases on GaN and SiC, ten of this method's conduction edges were within about 0.8 eV, as often high as low. MgO's was about 3 eV too low, and that of an oxide of Al and Ti 1.5 eV too high. So a change in the barrier for electrons between insulators was no better than predicting none.", "caveats": ["By our own rule, a cell is partly crystallised if its cations' strongest Bragg peak is over half a perfect crystal's. Glassy ones have 0.15 to 0.4 of it, and some lie between.", "The hybrid's gaps of these glasses can miss those of real films by about 2 eV either way. Silica's is 9.9 eV against a measured 8.9 (Afanas'ev and Stesmans, 2000), and MgO's barriers on GaN are 2.3 eV for holes and 0.1 for electrons, against a measured 1.2 and 2.8 (Supardan and colleagues, 2019)."], "quench_ps": 14.1, "partly_crystallised": false, "density_g_cm3": 1.698, "optical_permittivity_zz": 2.0, "gap_ev": {"r2scan": 6.235, "hse06": 7.275, "dielectric_dependent_pbe0": 10.507, "dielectric_dependent_pbe0_with_vibrations": 10.256}, "cations": {"B": {"anions_around": 3.0, "median_bond_angstrom": 1.367}}, "largest_force_left_ev_angstrom": 0.124, "structure_from_learned_potential": {"lattice_angstrom": [[12.164, 0.0, 0.0], [0.0, 12.164, 0.0], [0.0, 0.0, 12.164]], "sites_fractional": [["B", 0.561, 0.757, 0.2739], ["O", 0.7782, 0.7991, 0.5166], ["O", 0.762, 0.1387, 0.9968], ["B", 0.9251, 0.9828, 0.5114], ["B", 0.2282, 0.8824, 0.6444], ["B", 0.9043, 0.6126, 0.9531], ["O", 0.0059, 0.3613, 0.6686], ["O", 0.605, 0.067, 0.9121], ["B", 0.1779, 0.9877, 0.8252], ["O", 0.8344, 0.0458, 0.493], ["O", 0.3483, 0.5042, 0.617], ["B", 0.4929, 0.8982, 0.0467], ["O", 0.4065, 0.2084, 0.3972], ["O", 0.6365, 0.4448, 0.8642], ["B", 0.5231, 0.0619, 0.8429], ["O", 0.6786, 0.4965, 0.6834], ["O", 0.5451, 0.5635, 0.0742], ["O", 0.8899, 0.724, 0.6593], ["B", 0.0304, 0.9881, 0.3433], ["O", 0.0758, 0.0329, 0.8151], ["O", 0.2865, 0.7631, 0.2913], ["O", 0.4295, 0.6687, 0.9645], ["B", 0.6398, 0.548, 0.591], ["O", 0.224, 0.4379, 0.0174], ["O", 0.4075, 0.4746, 0.9688], ["B", 0.8643, 0.8084, 0.5899], ["O", 0.5957, 0.7562, 0.4751], ["B", 0.2515, 0.7264, 0.3965], ["O", 0.5324, 0.5374, 0.5597], ["O", 0.5801, 0.8476, 0.998], ["B", 0.4987, 0.954, 0.2615], ["O", 0.2124, 0.544, 0.7548], ["B", 0.0768, 0.7086, 0.9118], ["B", 0.8509, 0.2651, 0.2884], ["B", 0.2667, 0.4695, 0.6877], ["B", 0.2452, 0.6398, 0.8021], ["O", 0.9708, 0.8985, 0.1042], ["B", 0.457, 0.4949, 0.6332], ["B", 0.9515, 0.3551, 0.9137], ["O", 0.6982, 0.8082, 0.8492], ["B", 0.6318, 0.3625, 0.9395], ["B", 0.1192, 0.3965, 0.0284], ["B", 0.3773, 0.7007, 0.3227], ["O", 0.2326, 0.3648, 0.693], ["B", 0.3056, 0.2031, 0.0075], ["O", 0.0208, 0.994, 0.4551], ["O", 0.2294, 0.9428, 0.7378], ["O", 0.3645, 0.1075, 0.0053], ["B", 0.2044, 0.0873, 0.3214], ["O", 0.742, 0.2734, 0.2613], ["O", 0.2368, 0.1041, 0.4231], ["O", 0.9229, 0.334, 0.2376], ["O", 0.3499, 0.68, 0.7846], ["B", 0.4737, 0.1566, 0.3311], ["O", 0.8829, 0.2897, 0.9764], ["B", 0.7959, 0.7845, 0.9003], ["B", 0.3301, 0.0054, 0.9718], ["B", 0.6278, 0.4896, 0.0918], ["B", 0.8025, 0.581, 0.1148], ["B", 0.5401, 0.8501, 0.4542], ["B", 0.4265, 0.7107, 0.8592], ["B", 0.458, 0.5675, 0.0027], ["O", 0.8695, 0.5412, 0.0334], ["O", 0.3447, 0.6627, 0.4249], ["O", 0.0666, 0.2122, 0.1913], ["B", 0.1204, 0.73, 0.5538], ["O", 0.9343, 0.5414, 0.6918], ["O", 0.1783, 0.7027, 0.8664], ["O", 0.044, 0.8092, 0.9503], ["O", 0.4755, 0.6877, 0.2708], ["O", 0.6582, 0.7369, 0.2312], ["B", 0.7603, 0.7662, 0.1931], ["O", 0.629, 0.386, 0.0483], ["O", 0.5066, 0.9246, 0.156], ["O", 0.4897, 0.9147, 0.5224], ["O", 0.2962, 0.2503, 0.5474], ["B", 0.2233, 0.2735, 0.6236], ["B", 0.3237, 0.4022, 0.9831], ["B", 0.3288, 0.16, 0.4773], ["O", 0.7007, 0.1223, 0.3785], ["O", 0.388, 0.0777, 0.5424], ["O", 0.5591, 0.2103, 0.2776], ["O", 0.3974, 0.9172, 0.9922], ["B", 0.9515, 0.4383, 0.7296], ["O", 0.7126, 0.6155, 0.5377], ["O", 0.8551, 0.8649, 0.9505], ["B", 0.9587, 0.6364, 0.6417], ["O", 0.1298, 0.2116, 0.6476], ["B", 0.5951, 0.8116, 0.8913], ["O", 0.2302, 0.9934, 0.9246], ["O", 0.0129, 0.6167, 0.9254], ["B", 0.6675, 0.1585, 0.9419], ["O", 0.7957, 0.8708, 0.1966], ["O", 0.631, 0.2561, 0.9036], ["O", 0.0608, 0.3708, 0.9362], ["B", 0.9556, 0.8562, 0.0011], ["O", 0.1533, 0.7967, 0.6369], ["B", 0.0066, 0.1138, 0.8463], ["O", 0.9058, 0.4134, 0.8299], ["O", 0.5364, 0.8634, 0.3327], ["B", 0.9036, 0.9089, 0.1927], ["O", 0.2022, 0.2114, 0.0525], ["O", 0.4953, 0.4487, 0.7305], ["B", 0.6968, 0.7225, 0.5114], ["O", 0.9425, 0.1047, 0.9387], ["O", 0.4645, 0.0427, 0.3117], ["O", 0.8277, 0.686, 0.1518], ["O", 0.5108, 0.7768, 0.8254], ["O", 0.3048, 0.8968, 0.5646], ["O", 0.1569, 0.7429, 0.447], ["O", 0.0471, 0.6475, 0.572], ["O", 0.2454, 0.1424, 0.2287], ["O", 0.8842, 0.1897, 0.3669], ["B", 0.8082, 0.1187, 0.4122], ["B", 0.3898, 0.9705, 0.5458], ["O", 0.071, 0.3979, 0.1303], ["B", 0.1718, 0.1856, 0.1579], ["B", 0.8644, 0.18, 0.9708], ["O", 0.8262, 0.6769, 0.9039], ["B", 0.6037, 0.4591, 0.7586], ["O", 0.7148, 0.5252, 0.1536], ["O", 0.1243, 0.0115, 0.2912], ["O", 0.9877, 0.2055, 0.7827], ["B", 0.0202, 0.3145, 0.1856], ["O", 0.4481, 0.0454, 0.7776], ["O", 0.9367, 0.9557, 0.2878], ["B", 0.6658, 0.2025, 0.3052], ["O", 0.3524, 0.2945, 0.9642], ["B", 0.0431, 0.2587, 0.6991], ["O", 0.9227, 0.9028, 0.5914]]}, "structure_after_r2scan": {"lattice_angstrom": [[12.09, 0.022, -0.261], [0.022, 11.742, -0.149], [-0.261, -0.149, 12.477]], "sites_fractional": [["B", 0.5531, 0.7421, 0.2504], ["O", 0.7877, 0.8231, 0.5388], ["O", 0.7564, 0.0752, 0.8117], ["B", 0.9158, 0.0278, 0.5374], ["B", 0.2692, 0.8681, 0.6506], ["B", 0.9043, 0.6061, 0.9548], ["O", 0.0122, 0.3895, 0.6485], ["O", 0.5653, 0.0633, 0.7644], ["B", 0.2107, 1.0, 0.7995], ["O", 0.8229, 0.0913, 0.5187], ["O", 0.3465, 0.5409, 0.6402], ["B", 0.4846, 0.9147, 0.0375], ["O", 0.4256, 0.1949, 0.4193], ["O", 0.6479, 0.3825, 0.8402], ["B", 0.4644, 0.1068, 0.7718], ["O", 0.68, 0.4918, 0.6908], ["O", 0.5219, 0.4628, 0.0547], ["O", 0.9163, 0.7589, 0.6756], ["B", 0.0223, 0.0026, 0.3787], ["O", 0.1226, 0.0488, 0.7466], ["O", 0.3167, 0.7786, 0.3314], ["O", 0.496, 0.6316, 0.9573], ["B", 0.6424, 0.573, 0.6212], ["O", 0.1715, 0.4303, 0.9958], ["O", 0.3433, 0.5134, 0.9852], ["B", 0.8749, 0.8426, 0.6124], ["O", 0.6313, 0.7535, 0.4442], ["B", 0.2619, 0.7015, 0.3972], ["O", 0.531, 0.589, 0.6005], ["O", 0.584, 0.8806, 0.9999], ["B", 0.482, 0.9429, 0.2513], ["O", 0.2127, 0.5523, 0.7767], ["B", 0.081, 0.7028, 0.9478], ["B", 0.8301, 0.2858, 0.2944], ["B", 0.2699, 0.4881, 0.7028], ["B", 0.2485, 0.6442, 0.8375], ["O", 0.9721, 0.8828, 0.1542], ["B", 0.4564, 0.5314, 0.66], ["B", 0.9343, 0.3219, 0.8861], ["O", 0.7109, 0.8291, 0.8683], ["B", 0.649, 0.3056, 0.92], ["B", 0.0796, 0.3801, 0.0324], ["B", 0.3767, 0.6788, 0.3115], ["O", 0.2463, 0.3774, 0.6923], ["B", 0.2909, 0.2174, 0.049], ["O", 0.0091, 0.0399, 0.4814], ["O", 0.28, 0.9316, 0.7429], ["O", 0.3442, 0.1158, 0.0385], ["B", 0.2047, 0.0908, 0.3578], ["O", 0.7199, 0.2857, 0.2627], ["O", 0.2563, 0.0917, 0.4533], ["O", 0.899, 0.3499, 0.2375], ["O", 0.3534, 0.6852, 0.8265], ["B", 0.4692, 0.145, 0.3362], ["O", 0.8513, 0.2408, 0.8742], ["B", 0.8059, 0.7948, 0.9217], ["B", 0.3221, 0.0257, 0.9702], ["B", 0.6322, 0.4385, 0.0688], ["B", 0.7909, 0.5639, 0.098], ["B", 0.5612, 0.8417, 0.4286], ["B", 0.4532, 0.6989, 0.8759], ["B", 0.4542, 0.5341, 0.9992], ["O", 0.854, 0.5269, 0.0162], ["O", 0.3211, 0.601, 0.3705], ["O", 0.0572, 0.2314, 0.2302], ["B", 0.1387, 0.722, 0.5614], ["O", 0.9431, 0.5675, 0.7126], ["O", 0.1811, 0.7054, 0.9025], ["O", 0.0488, 0.7993, 0.002], ["O", 0.47, 0.666, 0.2549], ["O", 0.6427, 0.725, 0.1962], ["B", 0.7545, 0.7478, 0.1925], ["O", 0.6723, 0.3419, 0.0227], ["O", 0.474, 0.9172, 0.147], ["O", 0.5157, 0.9079, 0.4991], ["O", 0.3326, 0.2487, 0.5696], ["B", 0.2434, 0.2886, 0.6152], ["B", 0.2823, 0.4165, 0.9987], ["B", 0.354, 0.1512, 0.5008], ["O", 0.6846, 0.1522, 0.3977], ["O", 0.4144, 0.0639, 0.5662], ["O", 0.5426, 0.202, 0.2731], ["O", 0.3976, 0.9376, 0.9697], ["B", 0.9638, 0.4542, 0.7261], ["O", 0.7203, 0.6391, 0.5771], ["O", 0.8608, 0.866, 0.994], ["B", 0.9712, 0.6587, 0.6563], ["O", 0.1386, 0.2453, 0.5946], ["B", 0.6058, 0.8302, 0.9015], ["O", 0.2277, 0.0228, 0.9071], ["O", 0.0161, 0.6073, 0.9465], ["B", 0.6525, 0.1135, 0.8257], ["O", 0.7966, 0.8464, 0.2338], ["O", 0.6256, 0.194, 0.8997], ["O", 0.0103, 0.3122, 0.9682], ["B", 0.9598, 0.8467, 0.0491], ["O", 0.1821, 0.7924, 0.6405], ["B", 0.0273, 0.1042, 0.7643], ["O", 0.9318, 0.4127, 0.8207], ["O", 0.5364, 0.8502, 0.3123], ["B", 0.9027, 0.892, 0.2367], ["O", 0.1933, 0.2274, 0.1008], ["O", 0.4959, 0.4665, 0.745], ["B", 0.7133, 0.7379, 0.5236], ["O", 0.9505, 0.0683, 0.8334], ["O", 0.4492, 0.0306, 0.3086], ["O", 0.8208, 0.6681, 0.1465], ["O", 0.5231, 0.7795, 0.8399], ["O", 0.3475, 0.8699, 0.5747], ["O", 0.178, 0.718, 0.4597], ["O", 0.0512, 0.6543, 0.5808], ["O", 0.2361, 0.1568, 0.273], ["O", 0.8667, 0.2228, 0.3812], ["B", 0.7934, 0.1558, 0.4328], ["B", 0.4215, 0.9526, 0.5477], ["O", 0.0479, 0.4043, 0.1346], ["B", 0.1626, 0.2022, 0.2014], ["B", 0.8538, 0.1297, 0.8417], ["O", 0.8372, 0.6849, 0.9058], ["B", 0.6073, 0.4445, 0.7588], ["O", 0.6997, 0.5102, 0.1296], ["O", 0.117, 0.0178, 0.3289], ["O", 0.9964, 0.2019, 0.7105], ["B", 0.0016, 0.3278, 0.2001], ["O", 0.3764, 0.1498, 0.7944], ["O", 0.9315, 0.947, 0.3305], ["B", 0.6477, 0.2152, 0.3108], ["O", 0.3348, 0.3135, 0.0093], ["B", 0.0509, 0.2791, 0.651], ["O", 0.9193, 0.9484, 0.6168]]}, "run_times": ["r²SCAN and HSE06 on the channel's crystal in our DFT code (4 atoms): 11 s on 16 vCPUs (Intel Xeon).", "melt, quench and vibrations of the glass with PET-MAD, 6 runs (130 atoms): 1,594 to 1,760 s each on 4 vCPUs (Intel Xeon).", "r²SCAN relaxation of the glass in our DFT code, 6 runs (130 atoms): 505 to 1,236 s each on 16 vCPUs (AMD EPYC, Intel Xeon).", "levels of the glass in our DFT code, once with HSE06 and twice with dielectric-dependent PBE0, 6 runs (130 atoms): 222 to 370 s each on 16 vCPUs (AMD EPYC, Intel Xeon).", "melt and quench of the insulator on the channel with PET-MAD, 10 runs (317 atoms): 855 to 2,147 s each on 16 vCPUs (AMD EPYC, Intel Xeon).", "r²SCAN relaxation of the stack in our DFT code, 10 runs (407 atoms): 371 to 999 s each on 16 vCPUs (AMD EPYC, Intel Xeon)."]}